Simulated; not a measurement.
{"step": "Ni(tmeda)Cl2* + Al(C2H5)3* → Ni(tmeda)Cl* + Al(C2H5)3Cl*", "abbreviations": {"tmeda": "tetramethylethylenediamine, C6H16N2"}, "face": "Ni₂Al₃(10-11)", "about": "Part of a network of reactions for the thermal atomic layer deposition of Ni2Al3 on itself. The slab was cut from the crystal at rev-vdW-DF2's lattice (a = 4.023, c = 4.895 Å), and is 8.5 Å thick, with its lowest 56% of atoms held and Al outermost. In rev-vdW-DF2 it had the lowest surface energy of 27 endings of 9 low-index faces that aren't polar, each in its smallest cell, at chemical potentials midway between those of the film's equilibria with its two neighbouring solids. In rev-vdW-DF2's tests of this slab with Cl, CO and an adatom, a finer k-mesh than the energies' moved an energy of adsorption by up to 0.01 eV (0.9%), a wider cell (where the site was the same) by 0.01 eV (0.9%), and more held layers by 0.04 eV (2.9%), where the percentages are of those energies' mean size.", "method": "Plane-wave PAW DFT in our DFT code. rev-vdW-DF2 made the structures and vibrations, from starts that learned potentials proposed, and r²SCAN+rVV10, optB88-vdW and RPBE are single points on those structures. optB88-vdW is close kin to rev-vdW-DF2, so their agreement shows little, and RPBE has no dispersion, so it binds large fragments too weakly. A star marks what is adsorbed. Each fragment is alone in its cell on a clean face, where a film that grows is crowded and rough. Energies are electronic, with no zero-point energy unless they say so. The slab is Al96Ni48, with its lowest 80 atoms held, in a cell of 1.93 nm² by 27.5 Å, with a dipole correction. Its k-mesh is 2×2 shifted for structures and 3×3 for energies, which are extrapolated from a Gaussian smearing of 0.2 eV. Each energy had a search for lower electronic states. rev-vdW-DF2's also tested for a magnet, and the other methods have spin only where it found one. Wavenumbers are with the slab held still, so by the reduced mass the stretch of a bond to one of its atoms is too low, by up to about half where that atom is much the lighter. Reactants and products are each at their lowest found, and apart, from runs that aren't among those timed here. For a metal complex that any cycle doses, a whole silane, H2, O2, O3 and N2O, that is only among the forms in which it lands from the gas. Atoms count as bonded within 1.22 times the sum of their covalent radii plus 0.1 Å, and hollows of different stacking aren't told apart.", "search": "The learned potential PET-MAD began 18 scans and 40 guesses with the bonds half made, and refined the lowest, which it also tried at 24 other places. Another learned potential climbed from 32 copies of the lowest tops. DFT tried 1 of the lowest paths, and a lower one may exist. Moves between sites and conformers are taken to be faster than the step. One calculator jumped between all these structures, which is the likely cause of any warning on its trajectory's energy.", "known_errors": ["Against 15 barriers of small molecules on Ru, Rh, Ir and NiAl, derived from measurements (three are those of functionals that match molecular beams, one of them RPBE), the mean absolute error was 0.41 eV (46% of the mean size) in rev-vdW-DF2, 0.50 (55%) in r²SCAN+rVV10, 0.35 (39%) in optB88-vdW and 0.16 (18%) in RPBE. On average rev-vdW-DF2 put the 7 from the gas 0.56 eV (77%) too low, the 5 splittings on the surface 0.29 eV (31%) too low and the 3 recombinations 0.28 eV (22%) too high. In rev-vdW-DF2, 29 differences between them of over 0.2 eV (0.87 on average) were 58% off, and 86% had the right sign. So rev-vdW-DF2 missed our pass mark (0.2 eV and 25%, with differences under 50% off and 85% right in sign). RPBE met it. Trends between faces are barely tested. No measured case had a halogen, a precursor or a large ligand, or was on Mo or a silicide.", "In all 26 whole reactions that were checked against tabulated enthalpies (of metal halides, carbonyls and RuO₄), all four methods put the way from the gaseous precursor to the film too far uphill, by a mean 1.6 to 1.9 eV a molecule (47% to 57% of the mean size). Their spread doesn't show this error, and how it's shared among the steps is unknown.", "A random 162 steps were searched again on PET-MAD alone, about three times as hard and from another seed. In rev-vdW-DF2 its top was over 0.1 eV lower (about 14% of a typical barrier) in 24, and that much higher in 11. Only 10 of the lower ones were converged saddles that lead to the products, and those were at most 0.5 eV lower.", "As a test of the program alone, VASP made r²SCAN+rVV10 single points on the same structures for 1099 steps of smaller fragments without spin. Its barriers differed from our DFT code's by a mean 0.004 eV (0.6% of their mean size), and by at most 0.03."], "outcome": "On the lowest proposed path DFT couldn't converge this step's saddle, so the barrier is only an estimate, which may be too high or too low. The top is no stationary point: DFT relaxed it with its reacting coordinates held where PET-MAD's path was highest, and with springs on any other bond within the adsorbate that was about to part. ", "in_rev-vdW-DF2": {"apart": {"Ni(tmeda)Cl2*": "Ni to 4 Al; N to 1 Al; Cl to 1 Al (×2)", "Al(C2H5)3Cl*": "C to 1 Al; Cl to 1 Al", "Ni(tmeda)Cl*": "Ni to 4 Al; N to 1 Al; Cl to 1 Al"}, "at_the_top": {"bonds_to_the_slab_Å": {"Ni1–Al(s)": [2.35, 2.44, 2.46, 2.49], "N17–Al(s)": [2.28], "Cl26–Al(s)": [2.36], "Cl27–Al(s)": [2.31]}, "own_bonds_Å": {"Ni1–N6": 2.16, "C2–N6": 1.48, "N6–C7": 1.49, "N6–C11": 1.48, "C11–C14": 1.52, "C14–N17": 1.5, "N17–C18": 1.49, "N17–C22": 1.49, "Ni1–Cl27": 2.48, "Al28–C29": 1.99, "C29–C32": 1.53, "Al28–C36": 1.99, "C36–C39": 1.53, "Al28–C43": 2.02, "C43–C46": 1.53}, "bader_charge_e": -3.0, "bader_charges_e": {"Ni1": -1.17, "C2": 0.29, "N6": -0.93, "C7": 0.28, "C11": 0.3, "C14": 0.27, "N17": -1.08, "C18": 0.28, "C22": 0.27, "Cl26": -0.8, "Cl27": -0.77, "Al28": 2.18, "C29": -0.63, "C32": 0.02, "C36": -0.64, "C39": 0.03, "C43": -0.64, "C46": 0.03}, "work_function_eV": {"clean": 3.88, "with_it": 3.4}, "largest_move_of_a_slab_atom_Å": 0.34, "wavenumbers_cm-1": "57i 31 41 47 52 59 64 72 80 87 91 94 104 111 114 131 133 134 137 148 157 157 162 166 194 195 202 211 219 222 225 234 245 252 263 267 284 298 308 310 323 340 349 440 447 466 471 493 505 522 572 592 611 641 784 806 848 865 891 906 912 926 931 959 974 979 987 993 994 1006 1053 1062 1076 1092 1118 1129 1150 1163 1166 1169 1173 1193 1210 1212 1215 1225 1261 1299 1331 1331 1334 1342 1373 1377 1383 1390 1392 1394 1409 1409 1417 1418 1421 1422 1423 1423 1425 1435 1436 1439 1440 1441 1442 1445 1448 1456 2832 2840 2846 2862 2878 2882 2884 2887 2889 2890 2900 2902 2906 2907 2912 2917 2926 2931 2933 2936 2949 2950 2964 2969 2979 2979 3012 3018 3023 3054 3070"}}, "notes": ["Al(C2H5)3* has no energy, as it relaxed to Al(C2H5)2* + C2H5*.", "Whatever has over nine atoms other than H is in a wider cell than the rest. Each energy is taken against its own cell's clean slab."], "run_times": ["a search for a fragment's poses with the learned potential PET-MAD (171 atoms): 2,058 s on 16 vCPUs (Intel Xeon).", "a search for a step's saddles with the learned potential PET-MAD (193 atoms): 4,858 s on 16 vCPUs (AMD EPYC).", "rev-vdW-DF2 search for a saddle and its ends in our DFT code, with the learned potential PET-MAD choosing the steps (193 atoms): 4,162 s on 16 vCPUs (AMD EPYC).", "rev-vdW-DF2 relaxation of a slab in our DFT code (144 atoms): 128 s on 16 vCPUs (Intel Xeon).", "rev-vdW-DF2 single point on a slab in our DFT code, with a search for lower electronic states, 2 runs (144 atoms): 99 to 707 s each on 16 vCPUs (AMD EPYC, Intel Xeon).", "r²SCAN+rVV10 single point on a slab in our DFT code, with a search for lower electronic states, 2 runs (144 to 193 atoms): 380 to 751 s each on 16 vCPUs (Intel Xeon).", "optB88-vdW single point on a slab in our DFT code, with a search for lower electronic states, 2 runs (144 to 193 atoms): 102 to 137 s each on 16 vCPUs (AMD EPYC).", "RPBE single point on a slab in our DFT code, with a search for lower electronic states, 2 runs (144 to 193 atoms): 76 to 242 s each on 16 vCPUs (AMD EPYC, Intel Xeon).", "searches for saddles and their ends with a learned potential, and not DFT (193 atoms): 16 s on one shared H100.", "a run of our DFT code that needed more memory (193 atoms): 377 s on 16 vCPUs (AMD EPYC).", "rev-vdW-DF2 single point on a slab in our DFT code, with a search for lower electronic states (193 atoms): 502 s on 32 vCPUs (AMD EPYC).", "rev-vdW-DF2 force constants of an adsorbate by finite differences in our DFT code, 9 runs (193 atoms): 1,141 to 2,587 s each on 16 vCPUs (AMD EPYC, Intel Xeon)."]}